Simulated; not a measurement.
{"formula": "V4ZnAlN2", "space_group": "P-6m2", "property": "electric field gradients and quadrupole couplings", "method": {"name": "r²SCAN", "program": "dft", "known_error": "In our tests on 74 crystals, none a known magnet or with a U, 83 quadrupole couplings lay typically 10% from the measured ones, but small ones can be far off, and in four salts with nearly degenerate d orbitals Fe's Mössbauer splittings were mostly 1.6 to 3 times too large."}, "notes": ["The gradients are for atoms at rest. Vzz is the tensor's principal value of largest size. A coupling is the size of eQVzz/h, for the isotope's tabulated quadrupole moment Q (Stone, IAEA, INDC(NDS)-0833, 2021). A site's number counts its element's sites in the structure's order.", "The gradients are those of the magnetic state, whose order, uneven filling of the orbitals or slight distortion can give a site a gradient or an asymmetry that the structure's symmetry forbids. Where it makes a site's atoms differ, the largest is given. An NQR line leaves out the hyperfine field of that order, which would split it.", "The remaining notes are on the crystal's structure and ground state.", "r²SCAN can give a metal moments that are too large, or that the real one lacks, and can choose the wrong order."], "caution": "Some of these results are doubtful; see the notes after them.", "values": {"sites": {"V1": {"Vzz_1e21_V_per_m2": -0.67, "asymmetry": 0.01, "isotope": "51V", "quadrupole_coupling_size_MHz": 0.841, "highest_NQR_line_MHz": 0.18}, "V2": {"Vzz_1e21_V_per_m2": 0.77, "asymmetry": 0.72, "isotope": "51V", "quadrupole_coupling_size_MHz": 0.968, "highest_NQR_line_MHz": 0.196}, "Zn": {"Vzz_1e21_V_per_m2": -7.62, "asymmetry": 0.05, "isotope": "67Zn", "quadrupole_coupling_size_MHz": 22.5, "highest_NQR_line_MHz": 6.74}, "Al": {"Vzz_1e21_V_per_m2": -3.66, "asymmetry": 0.07, "Vzz_axis": "along c", "isotope": "27Al", "quadrupole_coupling_size_MHz": 13.0, "highest_NQR_line_MHz": 3.89}, "N": {"Vzz_1e21_V_per_m2": 0.31, "asymmetry": 0.49, "isotope": "14N", "quadrupole_coupling_size_MHz": 0.155, "highest_NQR_line_MHz": 0.135}}}, "structure": {"cell": {"a": 2.859, "c": 13.157}, "sites": [["V", "2g", 0, 0, 0.335], ["V", "2h", "1/3", "2/3", 0.164], ["Zn", "1a", 0, 0, 0], ["Al", "1d", "1/3", "2/3", 0.5], ["N", "2i", "2/3", "1/3", 0.2486]], "relaxed_in": "r²SCAN", "starting_structure": "a calculated one from the Open Quantum Materials Database"}, "ground_state": {"method": "r²SCAN", "program": "dft", "energy_above_hull_meV_per_atom": 71, "magnetic_order": "antiferromagnetic"}, "notes_on_the_results": {"notes": ["By Löwdin's projections, Al's p orbital along the axis of Vzz holds 1.03 electrons, and the two across it 0.70 each on average. These counts move charge from anions to cations, so they compare only between sites with like neighbours, and to about 0.03 electron. In our tests such counts followed large changes of a gradient, but not always those of about 10%.", "At V1, V2, Zn and N, a coarser mesh of k-points may change the gradient by up to a quarter, or by 0.04 × 10²¹ V/m² where it is small."]}, "run_times": {"this_property": ["r²SCAN single point with electric field gradients, 2 runs (16 atoms, spin-polarised): 62 s (480 k-points) and 2.0 min (1,296 k-points) on 16 vCPUs (AMD EPYC).", "r²SCAN single point (16 atoms, 648 k-points, spin-polarised): 96 s on 16 vCPUs (AMD EPYC).", "Together these used 74 vCPU-minutes."]}}